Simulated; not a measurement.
{"formula": "WPt2Au", "space_group": "P4/mmm", "property": "electric field gradients and quadrupole couplings", "method": {"name": "r²SCAN", "program": "dft", "known_error": "These runs use's own PAW data, which differ from the ground state's."}, "notes": ["The gradients are for atoms at rest. Vzz is the tensor's principal value of largest size. A coupling is the size of eQVzz/h, for the isotope's tabulated quadrupole moment Q (Stone, IAEA, INDC(NDS)-0833, 2021).", "Spin–orbit coupling is left out, which can move the gradients at and beside W, Pt and Au. In our tests it moved some heavy elements' by next to nothing, and Bi's in Bi₂Se₃ by over half.", "We haven't compared a gradient at W and Pt with measurement, so the known error doesn't cover it."], "caution": "Some of these results are doubtful; see the notes after them.", "values": {"sites": {"W": {"Vzz_1e21_V_per_m2": 3.91, "asymmetry": 0.0}, "Pt": {"Vzz_1e21_V_per_m2": 2.3, "asymmetry": 0.0}, "Au": {"Vzz_1e21_V_per_m2": 11.3, "asymmetry": 0.0, "Vzz_axis": "along c", "isotope": "197Au", "quadrupole_coupling_size_MHz": 149, "highest_NQR_line_MHz": 74.5}}}, "structure": {"cell": {"a": 2.815, "c": 8.018}, "sites": [["W", "1a", 0, 0, 0], ["Pt", "2h", 0.5, 0.5, 0.2309], ["Au", "1b", 0, 0, 0.5]], "relaxed_in": "r²SCAN", "starting_structure": "a calculated one from the Alexandria database"}, "ground_state": {"method": "r²SCAN", "program": "dft", "energy_above_hull_meV_per_atom": 49, "magnetic_order": "none"}, "notes_on_the_results": {"notes": ["By Löwdin's projections in the DFT code, Au's d orbitals hold 9.73 electrons, and dxy + dx²−y² − (dxz + dyz)/2 − dz² is +0.02, with z along the axis of Vzz. These counts move charge from anions to cations, so they compare only between sites with like neighbours, and to about 0.03 electron. A positive imbalance makes Vzz more positive, but uneven p orbitals, which aren't counted, often outweigh it.", "The gradient at Pt is what is left of large parts that cancel.", "The gradient at Au is less sure than the known error says. Those of linear gold(I) were 11 to 38% too small, and those of square-planar gold(III) up to 1.9 mm/s off, most of all where the measured one is near zero.", "At W and Pt, a coarser mesh of k-points may change the gradient by up to a quarter, or by 0.04 × 10²¹ V/m² where it is small."]}, "run_times": {"this_property": ["r²SCAN single point with electric field gradients (4 atoms, 15,680 k-points): 70 s on 4 vCPUs (Intel Xeon).", "r²SCAN single point with electric field gradients on a coarser k-mesh as a check (4 atoms, 6,174 k-points): 29 s on 4 vCPUs (Intel Xeon).", "r²SCAN single point (4 atoms, 3,380 k-points): 23 s on 4 vCPUs (AMD EPYC).", "Together these used 8.1 vCPU-minutes."]}}